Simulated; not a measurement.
{"formula": "C22H30O6S2", "space_group": "P-1", "property": "electric field gradients and quadrupole couplings", "method": {"name": "r²SCAN+rVV10", "program": "dft", "known_error": "In our tests on 74 crystals, 83 quadrupole couplings of various elements lay typically 10% from the measured ones, and within 25% four times in five, though small ones can be far off."}, "notes": ["The gradients are for atoms at rest. Vzz is the tensor's principal value of largest size. A coupling is the size of eQVzz/h, for the isotope's tabulated quadrupole moment Q (Stone, IAEA, INDC(NDS)-0833, 2021). A site's number counts its element's sites in the structure's order.", "Our tests had no ²H. Where water or a CH₃, NH₃ or NH₄ group turns, a measured coupling is an average, and can be far smaller."], "caution": "Some of these results are doubtful; see the notes after them.", "values": {"sites": {"C1": {"Vzz_1e21_V_per_m2": -0.42, "asymmetry": 0.62}, "C2": {"Vzz_1e21_V_per_m2": -1.33, "asymmetry": 0.59}, "C3": {"Vzz_1e21_V_per_m2": -0.23, "asymmetry": 0.53}, "C4": {"Vzz_1e21_V_per_m2": 1.78, "asymmetry": 0.09}, "C5": {"Vzz_1e21_V_per_m2": -2.54, "asymmetry": 0.15}, "C6": {"Vzz_1e21_V_per_m2": -2.62, "asymmetry": 0.2}, "C7": {"Vzz_1e21_V_per_m2": 0.37, "asymmetry": 0.56}, "C8": {"Vzz_1e21_V_per_m2": 3.33, "asymmetry": 0.4}, "C9": {"Vzz_1e21_V_per_m2": -0.75, "asymmetry": 0.54}, "C10": {"Vzz_1e21_V_per_m2": 0.6, "asymmetry": 0.96}, "C11": {"Vzz_1e21_V_per_m2": 5.1, "asymmetry": 0.04}, "H1": {"Vzz_1e21_V_per_m2": 2.72, "asymmetry": 0.02, "isotope": "2H", "quadrupole_coupling_size_MHz": 0.188, "highest_NQR_line_MHz": 0.142}, "H2": {"Vzz_1e21_V_per_m2": 2.72, "asymmetry": 0.02, "isotope": "2H", "quadrupole_coupling_size_MHz": 0.188, "highest_NQR_line_MHz": 0.142}, "H3": {"Vzz_1e21_V_per_m2": 2.73, "asymmetry": 0.02, "isotope": "2H", "quadrupole_coupling_size_MHz": 0.189, "highest_NQR_line_MHz": 0.143}, "H4": {"Vzz_1e21_V_per_m2": 2.73, "asymmetry": 0.02, "isotope": "2H", "quadrupole_coupling_size_MHz": 0.189, "highest_NQR_line_MHz": 0.143}, "H5": {"Vzz_1e21_V_per_m2": 2.77, "asymmetry": 0.03, "isotope": "2H", "quadrupole_coupling_size_MHz": 0.191, "highest_NQR_line_MHz": 0.145}, "H6": {"Vzz_1e21_V_per_m2": 2.76, "asymmetry": 0.03, "isotope": "2H", "quadrupole_coupling_size_MHz": 0.191, "highest_NQR_line_MHz": 0.145}, "H7": {"Vzz_1e21_V_per_m2": 2.88, "asymmetry": 0.06, "isotope": "2H", "quadrupole_coupling_size_MHz": 0.199, "highest_NQR_line_MHz": 0.152}, "H8": {"Vzz_1e21_V_per_m2": 2.72, "asymmetry": 0.04, "isotope": "2H", "quadrupole_coupling_size_MHz": 0.188, "highest_NQR_line_MHz": 0.143}, "H9": {"Vzz_1e21_V_per_m2": 2.76, "asymmetry": 0.02, "isotope": "2H", "quadrupole_coupling_size_MHz": 0.191, "highest_NQR_line_MHz": 0.144}, "H10": {"Vzz_1e21_V_per_m2": 2.63, "asymmetry": 0.09, "isotope": "2H", "quadrupole_coupling_size_MHz": 0.182, "highest_NQR_line_MHz": 0.14}, "H11": {"Vzz_1e21_V_per_m2": 2.79, "asymmetry": 0.03, "isotope": "2H", "quadrupole_coupling_size_MHz": 0.193, "highest_NQR_line_MHz": 0.146}, "H12": {"Vzz_1e21_V_per_m2": 2.87, "asymmetry": 0.02, "isotope": "2H", "quadrupole_coupling_size_MHz": 0.199, "highest_NQR_line_MHz": 0.15}, "H13": {"Vzz_1e21_V_per_m2": 2.75, "asymmetry": 0.02, "isotope": "2H", "quadrupole_coupling_size_MHz": 0.19, "highest_NQR_line_MHz": 0.143}, "H14": {"Vzz_1e21_V_per_m2": 2.72, "asymmetry": 0.03, "isotope": "2H", "quadrupole_coupling_size_MHz": 0.188, "highest_NQR_line_MHz": 0.142}, "H15": {"Vzz_1e21_V_per_m2": 2.58, "asymmetry": 0.07, "isotope": "2H", "quadrupole_coupling_size_MHz": 0.179, "highest_NQR_line_MHz": 0.137}, "O1": {"Vzz_1e21_V_per_m2": 11.9, "asymmetry": 0.13, "Vzz_axis": "towards a neighbouring S", "isotope": "17O", "quadrupole_coupling_size_MHz": 7.39, "highest_NQR_line_MHz": 2.21}, "O2": {"Vzz_1e21_V_per_m2": 11.7, "asymmetry": 0.12, "Vzz_axis": "towards a neighbouring S", "isotope": "17O", "quadrupole_coupling_size_MHz": 7.24, "highest_NQR_line_MHz": 2.17}, "O3": {"Vzz_1e21_V_per_m2": 17.4, "asymmetry": 0.64, "Vzz_axis": "at 27° to its shortest bond (to C)", "isotope": "17O", "quadrupole_coupling_size_MHz": 10.8, "highest_NQR_line_MHz": 3.02}, "S": {"Vzz_1e21_V_per_m2": 2.04, "asymmetry": 0.74, "isotope": "33S", "quadrupole_coupling_size_MHz": 3.42, "highest_NQR_line_MHz": 1.86}}}, "structure": {"cell": {"a": 5.565, "b": 10.116, "c": 10.813, "alpha": 62.08, "beta": 85.21, "gamma": 77.13}, "sites": [["C", "2i", 0.0014, 0.188, 0.4754], ["C", "2i", 0.0676, 0.3624, 0.9942], ["C", "2i", 0.0619, 0.6945, 0.4702], ["C", "2i", 0.1386, 0.6093, 0.9315], ["C", "2i", 0.1546, 0.8629, 0.8707], ["C", "2i", 0.2129, 0.4712, 0.9235], ["C", "2i", 0.226, 0.2053, 0.383], ["C", "2i", 0.2627, 0.7372, 0.8598], ["C", "2i", 0.2731, 0.7227, 0.3684], ["C", "2i", 0.3455, 0.6042, 0.3153], ["C", "2i", 0.4683, 0.3494, 0.7985], ["H", "2i", 0.0325, 0.073, 0.5646], ["H", "2i", 0.101, 0.3023, 0.5827], ["H", "2i", 0.1072, 0.579, 0.5587], ["H", "2i", 0.1588, 0.8031, 0.5828], ["H", "2i", 0.2013, 0.3206, 0.2947], ["H", "2i", 0.1823, 0.5941, 0.2733], ["H", "2i", 0.2123, 0.9699, 0.8343], ["H", "2i", 0.2211, 0.8361, 0.2791], ["H", "2i", 0.2609, 0.1236, 0.3408], ["H", "2i", 0.2974, 0.3447, 0.759], ["H", "2i", 0.3912, 0.1867, 0.4421], ["H", "2i", 0.4306, 0.7277, 0.8039], ["H", "2i", 0.4221, 0.4913, 0.4006], ["H", "2i", 0.4341, 0.7261, 0.4182], ["H", "2i", 0.4582, 0.7625, 0.1142], ["O", "2i", 0.0664, 0.1582, 0.8996], ["O", "2i", 0.3321, 0.0774, 0.1053], ["O", "2i", 0.4135, 0.4631, 0.8476], ["S", "2i", 0.1068, 0.1675, 0.0253]], "relaxed_in": "r²SCAN+rVV10", "starting_structure": "a measured one from the Crystallography Open Database"}, "ground_state": {"method": "r²SCAN+rVV10", "program": "dft", "energy_above_hull_meV_per_atom": 197, "magnetic_order": "none"}, "notes_on_the_results": {"notes": ["By Löwdin's projections, O1's p orbital along the axis of Vzz holds 1.45 electrons, and the two across it 1.75 each on average; O2's p orbital along the axis of Vzz holds 1.45 electrons, and the two across it 1.74 each on average; O3's p orbital along the axis of Vzz holds 1.25 electrons, and the two across it 1.73 each on average. These counts move charge from anions to cations, so they compare only between sites with like neighbours, and to about 0.03 electron. In our tests such counts followed large changes of a gradient, but not always those of about 10%.", "Where the asymmetry is near 1, Vzz's sign and axis say little.", "The remaining notes are on the crystal's structure and ground state.", "Its volume ends 7% smaller than in the measured structure from which it began. The calculation leaves out thermal and zero-point expansion.", "In our tests on crystals of molecules, so narrow a gap in r²SCAN+rVV10 was typically 25 to 40% narrower than HSE06's, which may itself be too narrow."]}, "run_times": {"this_property": ["r²SCAN+rVV10 single point with electric field gradients (60 atoms, 96 k-points): 24 s on 16 vCPUs (AMD EPYC).", "r²SCAN+rVV10 single point (60 atoms, 96 k-points): 42 s on 16 vCPUs (AMD EPYC).", "Together these used 18 vCPU-minutes."]}}